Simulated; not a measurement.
{"formula": "RbK2LaCl6", "space_group": "R3", "property": "spin–orbit splittings at the band edges", "method": {"name": "r²SCAN with spin–orbit coupling", "program": "dft", "known_error": "In our tests on 11 semiconductors with no atom heavier than tellurium, r²SCAN's split-off energies were typically 5% under the measured ones (in Carrier and Wei, arXiv:cond-mat/0403409), while its gaps are usually too narrow, and its spin splittings have had only one test against measurement (Sakano et al., arXiv:1205.3005)."}, "notes": ["The bands, and so the gap, were made self-consistent with spin–orbit coupling, with no atom moved.", "Coordinates of k are in the reciprocal axes of the conventional cell.", "The remaining notes are on the crystal's structure and ground state.", "The gap of a halide in r²SCAN+rVV10 is typically 25 to 35% too narrow, by our tests."], "values": {"r²SCAN_gap_without_the_coupling_eV": 5.34, "r²SCAN_gap_with_the_coupling_eV": 5.26, "valence_top_at": "near k = (0.67, −0.35, 0.4)", "conduction_bottom_at": "near k = (0.33, −0.17, 0.5)", "valence_spin_splitting_meV": 18, "conduction_spin_splitting_meV": 4}, "structure": {"cell": {"a": 7.797, "c": 19.879}, "sites": [["Rb", "3a", 0, 0, 0], ["K", "3a", 0, 0, 0.2101], ["K", "3a", 0, 0, 0.7217], ["La", "3a", 0, 0, 0.5121], ["Cl", "9b", 0.0417, 0.3366, 0.1099], ["Cl", "9b", 0.0644, 0.6766, 0.2698]], "relaxed_in": "r²SCAN+rVV10", "starting_structure": "a calculated one from the Alexandria database"}, "ground_state": {"method": "r²SCAN+rVV10", "program": "dft", "energy_above_hull_meV_per_atom": 71, "magnetic_order": "none"}, "notes_on_the_results": {"notes": ["Without the coupling, neither edge is a threefold level that lies clear of the other bands, so no split-off energy is given.", "Spins at the valence edge: the band's two branches lie 18 meV apart. The edge is a valley away from the k-points at which time reversal makes them meet, so it has no linear coefficient. Of such points the band comes nearest to the edge at the zone-boundary point k = (0.5, 0, 0.5), 13 meV lower, near which its branches part by 2αk, with α of 0.07 eV Å roughly along [1 −2 1], under 0.05 roughly along [1 3 1], and next to nothing at right angles to both.", "Spins at the conduction edge: the band's two branches lie 3.9 meV apart. The edge is a valley away from the k-points at which time reversal makes them meet, so it has no linear coefficient."]}, "run_times": {"this_property": ["r²SCAN single point, 2 runs (10 atoms): 6 s (3×3×3 k-mesh) and 20 s (5×5×5 k-mesh) on 4 vCPUs (Intel Xeon).", "r²SCAN single point with band energies, 2 runs (10 atoms, 3×3×3 k-mesh): 30 s (bands at 38 k-points) and 31 s (bands at 48 k-points) on 4 vCPUs (Intel Xeon).", "r²SCAN+SOC single point with band energies (10 atoms, 3×3×3 k-mesh, with a search for the band edges over many further k-points): 35 s on 16 vCPUs (Intel Xeon).", "Together these used 15 vCPU-minutes."]}}